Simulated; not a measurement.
{"formula": "Sr2MnWO6", "space_group": "Fm-3m", "property": "phonon spectrum", "method": {"name": "harmonic phonons by finite displacements in r²SCAN+U", "program": "Our DFT code for the forces and phonopy 4.13 for the interpolation, with our own scripts for the force constants and sums", "known_error": "In our tests of r²SCAN, 11 of 136 crystals with a measured structure had an imaginary mode, and in 7 crystals whose lowest mode was at 20i to 73i cm⁻¹, VASP's lay within 9 cm⁻¹ of it."}, "notes": ["The force constants are from frozen waves at 4 distinct wavevectors, on a superlattice that is at least 11 Å across.", "Its magnetic state has less symmetry than its space group, as has any distortion that comes with it, which can split modes, and where it makes two kinds of one named point, the softer is listed.", "The LO–TO splitting is from Born charges and ε∞ found by perturbation theory in our DFT code with PBEsol+U, on the crystal as relaxed in PBEsol+U, with a U of 3.9 eV on Mn and 6.2 eV on W, so the longitudinal modes and the highest frequency are less sure than the rest.", "The zone's boundary is listed only where a wave doubles the cell.", "The dispersion's lines are in the reciprocal axes of the conventional cell, and run from Γ up to the wave that doubles the primitive cell. A point with * is interpolated, which is least sure for the lowest branches, and can make a real mode imaginary. At ζ = 0 the longitudinal modes have their shift for that direction. The moments make some equivalent directions unlike. Each line is only one of those, and its indices don't say which.", "A negative frequency is an imaginary one.", "The values leave out spin–orbit coupling.", "The remaining notes are on the crystal's structure and ground state.", "In our tests on oxides of divalent Mn or Ni, the gap in r²SCAN with a U was mostly too narrow, by up to 1.8 eV.", "r²SCAN+U can choose the wrong magnetic order, or give one to a crystal that really has none."], "caution": "Some of these results are doubtful; see the notes after them.", "values": {"has_imaginary_modes": true, "most_imaginary_frequency_cm-1": -160, "most_imaginary_at": "Γ", "highest_frequency_cm-1": 863, "optical_frequencies_at_gamma_cm-1": [-160, -160, -160, 65, 65, 67, 101, 101, 101, 143, 146, 146, 198, 198, 202, 282, 282, 283, 419, 419, 419, 615, 615, 634, 634, 635, 863], "frequencies_at_zone_boundary_cm-1": {"X": [-147, 61, 61, 70, 70, 75, 86, 86, 118, 155, 162, 162, 167, 171, 196, 213, 214, 221, 338, 339, 368, 368, 404, 440, 621, 628, 628, 635, 767, 842], "L": [-83, -34, -34, 63, 63, 73, 77, 77, 82, 85, 85, 108, 159, 211, 211, 225, 225, 241, 304, 304, 390, 390, 400, 434, 579, 579, 659, 659, 795, 851]}, "dispersion_cm-1": {"(ζ, 0, 0)": {"ζ = 0": [-160, -160, -160, 0, 0, 0, 65, 67, 101, 101, 101, 133, 143, 146, 146, 198, 201, 261, 282, 283, 387, 419, 419, 419, 615, 615, 634, 635, 762, 863], "ζ = 1/2*": [-153, -78, -78, 58, 58, 77, 78, 87, 87, 89, 111, 154, 168, 171, 172, 213, 214, 222, 299, 299, 395, 402, 402, 429, 616, 619, 632, 632, 771, 856], "ζ = 1": [-147, 61, 61, 70, 70, 75, 86, 86, 118, 155, 162, 162, 167, 171, 196, 213, 214, 221, 338, 339, 368, 368, 404, 440, 621, 628, 628, 635, 767, 842]}, "(ζ, ζ, 0)": {"ζ = 0": [-160, -160, -160, 0, 0, 0, 65, 66, 101, 101, 101, 133, 143, 146, 146, 198, 200, 262, 282, 282, 387, 419, 419, 419, 615, 615, 634, 635, 762, 863], "ζ = 1/2*": [-94, -57, -46, 58, 70, 78, 81, 84, 86, 101, 108, 145, 147, 199, 215, 220, 223, 248, 285, 309, 368, 397, 420, 426, 578, 618, 632, 659, 785, 851], "ζ = 1": [-147, 61, 61, 70, 70, 75, 86, 86, 118, 155, 162, 162, 167, 171, 196, 213, 214, 221, 338, 339, 368, 368, 404, 440, 621, 628, 628, 635, 767, 842]}, "(ζ, ζ, ζ)": {"ζ = 0": [-160, -160, -160, 0, 0, 0, 65, 67, 101, 101, 101, 133, 143, 146, 146, 198, 202, 261, 282, 283, 387, 419, 419, 419, 615, 615, 634, 635, 762, 863], "ζ = 1/4*": [-135, -119, -119, 49, 49, 75, 76, 85, 92, 92, 104, 125, 126, 182, 183, 219, 221, 253, 281, 282, 393, 409, 409, 426, 595, 595, 650, 650, 776, 859], "ζ = 1/2": [-83, -34, -32, 63, 63, 73, 77, 77, 82, 85, 85, 108, 159, 211, 211, 225, 225, 241, 305, 305, 389, 390, 400, 433, 579, 580, 659, 659, 795, 851]}}, "density_of_states": {"bin_width_cm-1": 50, "percent_of_modes": [2, 22, 11, 5, 13, 3, 5, 6, 7, 0, 0, 3, 7, 3, 0, 3, 2, 1], "percent_imaginary": 6.7}, "mean_frequency_cm-1": null, "zero_point_energy_meV_per_atom": null, "vibrational_entropy_J_per_K_mol_atoms": null, "isochoric_heat_capacity_J_per_K_mol_atoms": null}, "measured": ["Measured on Sr2MnWO6 (P21/c): highest zone-centre phonon 830 cm⁻¹ (powder, Raman)."], "structure": {"cell": {"a": 8.054}, "sites": [["Sr", "8c", 0.25, 0.25, 0.25], ["Mn", "4a", 0, 0, 0], ["W", "4b", 0.5, 0.5, 0.5], ["O", "24e", 0.2625, 0, 0]], "relaxed_in": "r²SCAN+U (U = 1.7 eV on Mn and 3 eV on W)", "starting_structure": "a calculated one from the Materials Project"}, "ground_state": {"method": "r²SCAN+U", "program": "our DFT code", "energy_above_hull_meV_per_atom": 28, "magnetic_order": "antiferromagnetic"}, "notes_on_the_results": {"notes": ["There are imaginary modes at 4 of the 4 wavevectors that were calculated. The lowest calculated mode is 160i cm⁻¹ at Γ. It has 100% of its kinetic energy on O. O moves furthest. So the crystal would distort at 0 K, unless zero-point motion prevents it. Heat can make such a structure stable, which harmonic phonons can't show.", "The optical frequencies at Γ are without the shift of the longitudinal modes, which takes none above the highest.", "The sums over the modes don't count as values, since they need every mode to be real. With every imaginary mode, which is 6.7% of all, taken as a real one of the same size, the sums over the zone give a mean frequency of 288 cm⁻¹, a zero-point energy of 53.6 meV per atom, and at 298 K an entropy of 28.1 and a heat capacity of 20.4 J/(K·mol of atoms). The lowest gap in the spectrum runs from 262 to 273 cm⁻¹.", "The forces are those of its calculated antiferromagnetic order at 0 K.", "The remaining notes are on the crystal's structure and ground state.", "The crystal lies 28 meV per atom above another structure of this formula, a measured one (COD 1532958) in space group P2_1/c."]}, "run_times": {"this_property": ["Our DFT code, r²SCAN+U single point (20 atoms, 108 k-points, spin-polarised): 55 s on 4 vCPUs (Intel Xeon).", "Our DFT code, r²SCAN+U single point, 34 runs (spin-polarised): from 22 s (20 atoms, 108 k-points) to 2.6 min (40 atoms, 54 k-points) on 16 vCPUs, summing to 42 min.", "Our DFT code, PBEsol+U single point, 2 runs (20 atoms, spin-polarised): 8 s (32 k-points) and 26 s (196 k-points) on 4 vCPUs (Intel Xeon).", "Our DFT code, PBEsol+U relaxation (20 atoms, 32 k-points, spin-polarised, 5 steps): 22 s on 4 vCPUs (Intel Xeon).", "Our DFT code, PBEsol+U single point with band energies, 2 runs (20 atoms, 196 k-points, spin-polarised): 13 s (bands at 48 k-points) and 31 s (bands at 39 k-points) on 16 vCPUs (Intel Xeon).", "Our DFT code, PBEsol+U DFPT permittivity and Born charges with their ground state (20 atoms, 64 k-points, further k-points of its own for the field's response, spin-polarised): 46 s on 16 vCPUs (Intel Xeon).", "phonopy, phonon spectrum and thermal properties from given force constants (10 atoms): 3 s on 4 vCPUs (AMD EPYC).", "phonopy, phonon density of states from given force constants (10 atoms): 2 s on 4 vCPUs (AMD EPYC).", "phonopy, phonon dispersion from given force constants (10 atoms): 2 s on 4 vCPUs (AMD EPYC).", "Together these used 12 vCPU-hours."]}}